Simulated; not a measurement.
{"title": "Diffusion of W through IrAl, by Al vacancies", "series": ["Guests in IrAl, on the Al site", "W in intermetallic compounds, on a host atom's site"], "method": "Plane-wave PAW DFT in our DFT code, in a neutral periodic cell of the ideal crystal, of fixed size, at 0 K, with no zero-point energy or spin–orbit coupling. The learned potential PET-OMat-S 1.0 proposed starting structures, and gives none of the values. r²SCAN relaxed them with quicker settings: a 2×2×2 k-mesh, a smearing of 0.2 eV, coarser grids, larger cores for a host's late metals, and plane waves that fade out around 390 eV. r²SCAN's energies are single points at those structures, on a 5×5×5 mesh (interpolated from a coarser one) with that cutoff at 570 eV and a search for lower electronic and magnetic states, and are extrapolated from a smearing of 0.1 eV to none. PBEsol, RPBE and optB86b-vdW gave single points on the coarse mesh, with spin only where r²SCAN has moments and with those structures stretched to each one's own lattice, and take r²SCAN's correction for the mesh.", "search": "The potential found 12 forms and tried 54 paths between them. r²SCAN then made 11 relaxations, screened the saddles that could matter by single points, and made 2 climbing-image elastic bands, from bent starts. No saddle's vibrations were calculated. The search allows one vacancy, within 5.4 Å of the guest, and at most one host atom on a wrong site, so it leaves out clusters of vacancies. This is diffusion through the perfect lattice, while in a real film grain boundaries are often much faster.", "definitions": "The migration barrier is the highest saddle of the lowest path found on which the guest can travel without end, over the defect's lowest form. The pair has to travel as a whole, so the vacancy must also get round the guest, or leave it and come back. A binding energy is positive where the two attract. The activation energies are the highest saddle over the lone guest on its site, with and without the cost of making the vacancy, and hold at low temperature while few guests are paired. But where a vacancy costs less than the binding energy, most guests on these sites are paired in equilibrium, so the one with equilibrium vacancies counts from the pair, and equals the migration barrier. Clusters aren't allowed for. A guest that prefers another sort of site has to pay that difference too. A removed host atom joins its own pure element (face-centred cubic Ir; face-centred cubic Al), so energies for different sites aren't for one equilibrium. A relaxation volume is by how much the defect would swell a free crystal, and directions are on the conventional cell's three axes.", "known_errors": "Against measurements, the main method's activation energies with equilibrium vacancies, taken at a pure element's chemical potential or midway between the two and not at these records' narrower limits, were 51% off on average (2.25 eV, and at worst 101% too high, for Mo in MoSi₂) for 10 cases in TiC, ZrC, NbC, NiAl, MoSi₂, TiSi₂, CoSi₂ and TiN, and 9 were too high. That misses our mark for the values. The other functionals erred alike. The cell's size and the search's limits explain a part. The rest, which wasn't tested, is probably that real samples are off stoichiometry, and diffuse by clusters of defects or along boundaries. So diffusion in a real film may be many decades faster. The barrier wasn't checked apart from the other terms. In tests, a final mesh 1.6 times as dense moved 9 barriers by 0.01 eV on average (0.4% of their size, and 0.03 eV at most), and 21 vacancies' formation energies by 0.03 eV on average (1.4% of their size, and 0.13 eV at most). Cells of twice the size moved 14 barriers by 0.09 eV on average (3.0% of their size, and 0.39 eV at most), and 12 vacancies' formation energies by 0.07 eV on average (2.3% of their size, and 0.29 eV at most). VASP in our DFT code's place moved 7 barriers by 0.01 eV on average (0.3% of their size, and 0.02 eV at most), and 4 vacancies' formation energies by 0.01 eV on average (0.3% of their size, and 0.02 eV at most). The search can miss a lower path or form. Of 53 routes that a test searched again, twice as hard and with other potentials, 4 ended with a saddle or a resting form over 0.1 eV lower, and 2 with one that much higher, by up to 23% of the barrier. Binding energies are less sure in proportion. The denser mesh moved 7 of them by 0.03 eV on average (9% of their size, and 0.06 eV at most), and the larger cells moved 10 by 0.04 eV (10%, and 0.14 eV at most).", "doubts": ["Some of these results are doubtful; see the notes after them."], "host": {"name": "IrAl", "structure": "CsCl type", "space_group": "Pm-3m (221)", "r²SCAN lattice constants, Å": [2.994, 2.994, 2.994], "r²SCAN bulk modulus, GPa": 250, "supercell": "108 sites, at least 12.7 Å from their images", "formation energy, eV per atom": {"r²SCAN": -1.04, "PBEsol": -0.93, "RPBE": -0.92, "optB86b-vdW": -0.93}, "r²SCAN mean Bader charges, e": {"Ir": -2.33, "Al": 2.33}}, "values": {"migration barrier, eV": {"r²SCAN": 3.72, "PBEsol": 3.74, "RPBE": 3.36, "optB86b-vdW": 3.48}, "vacancy's formation energy, eV": {"against pure Al": {"r²SCAN": 1.37, "PBEsol": 1.52, "RPBE": 1.24, "optB86b-vdW": 1.32}}, "binding energy of the lowest pair, eV": {"PBEsol": 0.47, "RPBE": 0.4, "optB86b-vdW": 0.4}, "activation energy at a fixed concentration of vacancies, eV": {"r²SCAN": 3.17, "PBEsol": 3.27, "RPBE": 2.96, "optB86b-vdW": 3.08}, "r²SCAN binding energy of a pair 5.19 Å apart, partly with the quicker settings, eV": 0.3, "the path's highest hop that moves the guest": {"in which": "the guest moves 2.83 Å", "its top over the lowest pair, eV": {"r²SCAN": 3.72, "PBEsol": 3.74, "RPBE": 3.36, "optB86b-vdW": 3.48}}, "directions": "That barrier is for travel in all three dimensions."}, "rates": {"about": "Each is log₁₀ of a rate in s⁻¹, as ν exp(−E/kT) with that functional's energy. ν is 3.5 THz, the frequency in a sine-shaped well of the limiting hop's r²SCAN height, length and mass. That leaves out the entropy and the number of equivalent hops, which can add two or more decades, and an error of 0.1 eV is 0.75 decades at 400 °C.", "one pair's passages over the highest saddle": {"100 °C": {"r²SCAN": -37.7, "PBEsol": -38.0, "RPBE": -32.8, "optB86b-vdW": -34.5}, "400 °C": {"r²SCAN": -15.3, "PBEsol": -15.5, "RPBE": -12.6, "optB86b-vdW": -13.5}, "800 °C": {"r²SCAN": -4.9, "PBEsol": -5.0, "RPBE": -3.2, "optB86b-vdW": -3.8}}}, "the lowest form, in r²SCAN": {"form": "The guest is on a site of Al, 0.08 Å from its centre. Empty site: Al (2.9 Å from the guest).", "guest's nearest atoms' distances, Å": {"Ir": [2.56, 2.56, 2.56, 2.56, 2.65, 2.65, 2.65, 2.65], "Al": [3.02, 3.02, 3.02, 3.02, 3.1]}, "guest's Bader charge, e": 1.27, "guest's Bader volume, Å³": 12.2, "guest's moment, μB": 0.0, "relaxation volume, Å³": -0.3, "atoms around the guest (x y z from it, Å)": "Ir -1.42 1.50 1.50; Ir -1.42 -1.50 -1.50; Ir -1.42 1.50 -1.50; Ir -1.42 -1.50 1.50; Ir 1.59 -1.50 1.50; Ir 1.59 1.50 -1.50; Ir 1.59 -1.50 -1.50; Ir 1.59 1.50 1.50; Al 0.08 0.00 -3.02; Al 0.08 0.00 3.02; Al 0.07 -3.02 0.00; Al 0.07 3.02 0.00; Al 3.10 0.00 0.00"}, "the highest saddle, in r²SCAN": {"on a hop in which": "the guest moves 2.83 Å", "guest's nearest atoms' distances, Å": {"Ir": [2.29, 2.42, 2.42, 2.63]}, "guest's Bader charge, e": 1.18, "guest's Bader volume, Å³": 15.1, "guest's moment, μB": 0.69, "relaxation volume, Å³": 8.0, "atoms around the guest (x y z from it, Å)": "Ir 0.00 -1.62 -1.62; Ir 0.00 -1.19 2.10; Ir 0.00 2.10 -1.20; Ir 0.00 1.86 1.86; Al 1.42 -2.62 0.32; Al -1.42 -2.62 0.32; Al 1.42 0.32 -2.62; Al -1.42 0.32 -2.62; Ir -2.95 -1.19 -1.19; Ir 2.95 -1.19 -1.19"}, "path": {"about": "Energies here are r²SCAN's with the quicker settings, over form A, which is the lowest with the final ones. These hops can be repeated without end, and each round advances the guest by 2.12 Å along [1 0 1] on average.", "forms": {"A": {"energy, eV": 0.0, "form": "The guest is on a site of Al, 0.08 Å from its centre. Empty site: Al (2.9 Å from the guest)."}, "B": {"energy, eV": 0.23, "form": "The guest is on a site of Al, 0.04 Å from its centre. Empty site: Al (4.2 Å from the guest)."}}, "hops": [{"from": "A", "to": "B", "in which": "an atom of Al moves 2.88 Å", "top, eV": 2.1}, {"from": "B", "to": "A", "in which": "an atom of Al moves 2.88 Å", "top, eV": 2.1}, {"from": "A", "to": "A", "in which": "the guest moves 2.83 Å", "top, eV": 3.73}]}, "notes_on_the_results": {"doubts": ["In r²SCAN this ideal crystal would gain by forming vacancies at any chemical potentials, so a real one probably differs from it, and nothing is given for an equilibrium.", "In r²SCAN the guest and a vacancy on the Al sites still attract by 0.30 eV when 5.19 Å apart. If that comes from the cell's size, that site's solution, binding and activation energies are off by up to as much."]}, "run_times": ["r²SCAN relaxation of the perfect supercell, in our DFT code (108 atoms): 48 s on 16 vCPUs (AMD EPYC).", "r²SCAN single points at the full cutoff, on the fine mesh with a search for lower electronic states, and on the coarse mesh, in our DFT code, 5 runs (107 to 108 atoms): 34 to 58 s each on one H100.", "single points in PBEsol, RPBE, optB86b-vdW, in our DFT code, 4 runs (107 to 108 atoms): 11 to 39 s each on one H100.", "relaxations of a reference crystal or molecule in each functional, in our DFT code, 8 runs (1 to 2 atoms): 6 to 14 s each on 8 vCPUs (AMD EPYC).", "a search for forms and paths with the learned potential PET-OMat-S 1.0, which only proposes structures (107 atoms): 883 s on 8 vCPUs (AMD EPYC).", "a stretch of the search for the lowest path, which is many r²SCAN relaxations and elastic bands, in our DFT code (107 atoms): 159 s on one H100.", "a search for single sites' forms with the learned potential PET-OMat-S 1.0, which only proposes structures, 2 runs (107 to 108 atoms): 57 to 178 s each on 4 vCPUs (Intel Xeon).", "r²SCAN relaxations of one site, in our DFT code, 2 runs (107 to 108 atoms): 69 to 286 s each on 8 vCPUs (AMD EPYC, AMD EPYC 9755)."]}